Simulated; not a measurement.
{"formula": "Ce3Pr2NdN6", "space_group": "C2/m", "property": "relaxed structure and formation energy", "method": {"name": "r²SCAN", "program": "our DFT code", "known_error": "On compounds of trivalent lanthanides with 4f in the core in our tests, it missed measured volumes by 1.5% and five formation enthalpies by 0.1 eV per atom on average. Its competing phases and elements may have used any of our builds. Put on one zero, their energies agreed within 0.13 meV per atom in nine of ten, but about one magnetic run in fifty ended in another state."}, "notes": ["A learned potential took the relaxation's first steps, and DFT finished it. No distortion of lower symmetry was looked for, except any that an order of spins or orbitals brings, so the crystal may be unstable against one.", "The hull is built from a list of measured and predicted phases of these elements, in the same method. Most of those were relaxed by a learned potential and then loosely by DFT, which in a few left the potential's cell as it was.", "The states at the Fermi level are averaged over about 0.1 eV.", "A label such as Ce1 counts that element's sites, in the structure's order.", "Our list of phases has no other structure of this formula, so none was compared.", "Pr and Nd are calculated as trivalent, with their 4f electrons held in the core, so those moments and levels are left out. Their PAW files are pslibrary's, regenerated with an added f projector that was set by agreement with VASP.", "Holding 4f in the core leaves false steps in formation energy from one lanthanide to the next. The energy above the hull mostly cancels these steps. r²SCAN leaves the 4f electron of trivalent Ce at the Fermi level, which can make an insulator a metal. A partly filled 4f shell has several states in r²SCAN, and a calculation can end in one that is up to 0.1 eV per atom above the lowest. A frozen 4f shell overstates the lanthanides' contraction.", "r²SCAN can give a metal moments that are too large, or that the real one lacks, and can choose the wrong order.", "The moment on Ce is the spin alone, without the orbital moment, which opposes the spin and is usually larger."], "values": {"formation_energy_eV_per_atom": -1.636, "energy_above_hull_meV_per_atom": 0, "band_gap_eV": 0.0, "states_at_fermi_level_per_eV_per_atom": 0.52, "unenhanced_sommerfeld_coefficient_mJ_per_K2_per_mol_of_atoms": 1.23, "density_g_per_cm3": 7.67, "volume_Å3_per_atom": 16.79, "magnetic_order_without_the_4f_moments_of_Pr_and_Nd": "antiferromagnetic", "kind_of_order_is_decided_in_this_method": true, "net_moment_without_the_4f_moments_of_Pr_and_Nd_μB_per_formula_unit": 0.0, "dimensions_of_bonding": 3, "is_polar": false, "nearest_neighbours_Å": {"Ce–N": 2.5, "Nd–N": 2.6, "Pr–N": 2.62}, "neighbours": {"Ce1": "6 N (4 at 2.51 and 2 at 2.52 Å), 6 Ce at 3.62 Å, 4 Pr at 3.62 Å and 2 Nd at 3.62 Å [CeN₆ octahedron]", "Ce2": "6 N (4 at 2.50 and 2 at 2.53 Å), 6 Ce (1 at 3.61 and 5 at 3.62 Å), 2 Nd at 3.62 Å and 4 Pr at 3.62 Å [CeN₆ octahedron]", "Pr": "6 N at 2.62 Å, 3 Nd at 3.62 Å, 3 Pr at 3.62 Å and 6 Ce at 3.62 Å [PrN₆ octahedron]", "Nd": "6 N at 2.60 Å, 6 Pr at 3.62 Å and 6 Ce at 3.62 Å [NdN₆ octahedron]", "N1": "3 Ce (2 at 2.50 and 1 at 2.52 Å), 1 Nd at 2.60 Å and 2 Pr at 2.62 Å", "N2": "3 Ce (1 at 2.50, 1 at 2.51 and 1 at 2.53 Å), 1 Nd at 2.60 Å and 2 Pr at 2.62 Å"}, "lowest_mixture_of_other_formulas": [{"formula": "CePrN2", "space_group": "R-3m", "share_of_atoms": 0.667, "formation_energy_eV_per_atom": -1.621, "structure_is_by_analogy": true}, {"formula": "CeNdN2", "space_group": "R-3m", "share_of_atoms": 0.333, "formation_energy_eV_per_atom": -1.664, "structure_is_from": "the Materials Project"}], "energy_above_that_mixture_meV_per_atom": -1}, "structure": {"cell": {"a": 6.269, "b": 10.858, "c": 6.278, "beta": 109.43}, "sites": [["Ce", "2a", 0, 0, 0], ["Ce", "4g", 0, 0.3336, 0], ["Pr", "4h", 0, 0.1667, 0.5], ["Nd", "2d", 0, 0.5, 0.5], ["N", "4i", 0.2574, 0, 0.7649], ["N", "8j", 0.2464, 0.1655, 0.2353]], "relaxed_in": "r²SCAN", "before_relaxation": {"source": "a calculated one from the Alexandria database", "space_group": "C2/m", "cell": {"a": 6.261, "b": 10.843, "c": 6.268, "beta": 109.45}, "sites": [["Ce", "2a", 0, 0, 0], ["Ce", "4g", 0, 0.3335, 0], ["Pr", "4h", 0, 0.1667, 0.5], ["Nd", "2d", 0, 0.5, 0.5], ["N", "4i", 0.2586, 0, 0.7691], ["N", "8j", 0.2447, 0.1656, 0.2308]]}}, "notes_on_the_results": {"notes": ["Through its 6 N, each Ce shares edges with 6 Ce, 4 Pr and 2 Nd, and corners with 4 Pr and 2 Nd. Through its 6 N, Pr shares edges with 6 Ce, 3 Pr and 3 Nd, and corners with 6 Ce. Through its 6 N, Nd shares edges with 6 Ce and 6 Pr, and corners with 6 Ce.", "The formation energy is relative to fcc Ce, double hcp Pr, double hcp Nd and N₂ molecules."]}, "run_times": {"relaxation_and_ground_state": ["The learned potential PET-OMat, first guess at the structure, which DFT may not use (12 atoms): 8 s on 4 vCPUs (AMD EPYC).", "Our DFT code, r²SCAN single point, 2 runs (12 atoms): 20 s (60 k-points, spin-polarised) and 21 s (192 k-points, light settings) on 4 vCPUs (Intel Xeon).", "Our DFT code, r²SCAN single point, 19 runs (spin-polarised): from 12 s (12 atoms, 192 k-points, light settings) to 88 s (48 atoms, 60 k-points, light settings) on 16 vCPUs, summing to 9.4 min.", "Our DFT code, r²SCAN relaxation (12 atoms, 6×6×6 k-mesh, spin-polarised, 6 steps): 34 s on 16 vCPUs (Intel Xeon).", "Our DFT code, r²SCAN single point with band energies (24 atoms, 256 k-points, bands at 180 k-points, spin-polarised): 2.9 min on 16 vCPUs (Intel Xeon).", "Together these used 3.5 vCPU-hours."]}}